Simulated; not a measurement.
{"formula": "Sr2C2I", "space_group": "P-1", "property": "plasma frequency and Fermi velocity", "method": {"name": "r²SCAN+rVV10", "program": "The DFT code and BoltzTraP2 26.3.1", "known_error": "In our tests on 28 metals, its plasma frequencies missed the measured ones by 13% in the median and were mostly too high, most of all in the magnets Fe and FeSn, at 1.7 and 2.6 times the measured."}, "notes": ["BoltzTraP2 interpolated the bands from 1102 irreducible k-points. The sums over the Fermi surface are at 300 K, without spin–orbit coupling. The plasma frequency is Drude's, unscreened. All electrons are taken to have one mean free path λ, which isn't calculated. Correlations that make electrons heavier are left out."], "structure": {"cell": {"a": 4.413, "b": 7.677, "c": 7.975, "alpha": 78.83, "beta": 76.02, "gamma": 87.79}, "sites": [["Sr", "2i", 0.0261, 0.3458, 0.3234], ["Sr", "2i", 0.3291, 0.1183, 0.7071], ["C", "2i", 0.1282, 0.9791, 0.4491], ["C", "2i", 0.4113, 0.4364, 0.499], ["I", "2i", 0.2894, 0.7354, 0.0077]], "relaxed_in": "r²SCAN+rVV10", "starting_structure": "a calculated one from the Open Quantum Materials Database"}, "values": {"plasma_frequency_eV": 1.87, "rms_fermi_velocity_1e5_m_per_s": 3.83, "resistivity_times_mean_free_path_1e-16_ohm_m2": 56.2, "lowest_plasma_frequency_eV": 0.95, "highest_plasma_frequency_eV": 2.35, "resistivity_times_mean_free_path_along_best_axis_1e-16_ohm_m2": 34.0, "resistivity_times_mean_free_path_along_worst_axis_1e-16_ohm_m2": 196}, "ground_state": {"method": "r²SCAN+rVV10", "program": "dft", "energy_above_hull_meV_per_atom": 32, "magnetic_order": "none"}, "notes_on_the_results": {"notes": ["The plasma frequency is 2.35 eV at 8° from b, 2.02 at 8° from the normal to the bc plane and 0.95 at 10° from the normal to the ab plane, with a root mean square of 1.87. On their own k-mesh, these sums have 0.24 states per eV and atom at the Fermi level.", "The resistivity times λ is 34.0 × 10⁻¹⁶ Ω m² at 7° from b, 53.1 at 8° from the normal to the bc plane and 196 at 9° from the normal to the ab plane, with a harmonic mean of 56.2.", "The remaining notes are on the crystal's structure and ground state.", "The crystal lies 32 meV per atom above another structure of this formula, one from our own calculations in space group C2/m."]}, "run_times": {"this_property": ["r²SCAN+rVV10 single point with band energies, 5 runs (10 atoms, 192 k-points): from 9 s (bands at 320 k-points) to 61 s (bands at 1,102 k-points) on 16 vCPUs, summing to 2.0 min.", "BoltzTraP2, band interpolation and Boltzmann transport, 3 runs (10 atoms, 2 bands): from 2 s (162 irreducible k-points) to 5 s (1,102 irreducible k-points) on 4 vCPUs (AMD EPYC), summing to 10 s.", "Together these used 33 vCPU-minutes."]}}